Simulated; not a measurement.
{"defect": "Si in place of Ga", "place": "4.0 Å into the GaN from interface 2, the N face, (000-1), of GaN under Si₃N₄", "stack": "Si₃N₄ on the polar faces of GaN", "series": ["Si on the Ga site of GaN in a stack of Si₃N₄ on the polar faces of GaN, by its depth at interface 2, the N face, (000-1), of GaN under Si₃N₄"], "model": "The clean cell has 292 atoms and is 11.5 × 11.5 Å in the plane. It repeats 12 Å of GaN and 11 Å of amorphous Si₃N₄, with no vacuum. In the plane the GaN has r²SCAN's lattice constant (a = 3.184 Å). The film is one small network of about 3.0 g/cm³, which stands in for the glass. 10% of its atoms are H, which its band edges and permittivity leave out. Interface 1 has 13 Ga–N bonds to the film. Interface 2 has seven N–Si bonds to the film, with three threefold N atoms left unbonded to it. Both faces' bonding was chosen by counting electrons, to fill every bond and to offset the crystal's polarisation. In r²SCAN the highest filled level, which lies mostly on N in the film, is 0.4 eV over the channel's valence edge. The cell has one twofold N atom, five fourfold N atoms and one fivefold Si atom. The cell is one of 48 networks that were annealed by switching bonds under a model of springs, with 21 H atoms on chosen sorts of site. The learned potential PET-MAD relaxed the lowest, and r²SCAN chose among eight for a low energy, a clean gap, a small field in the channel and a usual density. The cell was aged until 47 anneals and pushes with PET-MAD proposed nothing that r²SCAN put 0.01 eV lower. r²SCAN then relaxed its atoms and its period. A real interface has many local structures, and this is only one.", "method": "Plane-wave PAW DFT in our DFT code, with waves that fade out about a cutoff of 510 eV and end at 561, the one k-point (¼, ¼, ¼) and 0.01 eV of Gaussian smearing. The meta-GGA r²SCAN and the screened hybrid HSE06 each relaxed all the atoms, at a fixed lattice. The learned potential PET-MAD, which knows no charge, relaxed 52 starts near this site and proposed 10 forms. Rough neutral single points, and then the relaxed states' orbitals, suggested which charges could be stable with the Fermi level between about 0.0 and 3.5 eV on HSE06's scale below. No charge past ±4 was tried, nor past ±2 in a cell that differs from the clean one only by an O atom or an added H. r²SCAN relaxed the likeliest forms, and some that were built by rule, with the charge +1 or 0. In each charge that it held, it also relaxed any new form among the lowest two that another learned potential found from those forms and 32 or more distortions. That search had two rounds, whose starts and forms are counted together, repeats included. The second had more and other distortions, and handed up to twice as many forms to r²SCAN. HSE06 relaxed the lowest of them and further starts, with the charge +1, 0 or −1. Each charge's lowest state was then solved again, in every functional, with a free spin and a search for lower electronic states. A charge counts only if it stays at the defect. Its periodic images are removed by this study's own solution of Komsa and Pasquarello's model, with a Gaussian charge and a fitted dipole between layers of calculated permittivity, lined up at the far atoms. As a check, HSE06 relaxed each state again in a cell of twice the area, without that search. A layer's band edges are calculated apart, in the same functional on a k-mesh, and lined up by the potential at its inner atoms. They are the bulk material's, and lack a thin layer's confinement, though a monolayer's are those of the lone sheet. A crystal's have r²SCAN's shift from spin–orbit coupling, which nothing else has, and a glass's lie in the tails of its bands. No energy has vibrations or temperature.", "known_errors": "Against 10 measured levels of dangling bonds at Si and SiC under SiO₂, HSE06 was 0.58 eV off on average (28% of the gap). That failed our check, as it did no better between like cases than predicting no change. On Si its +1/0 levels were on average 0.31 eV too low (28%), and its 0/−1 levels 0.13 eV too high (12%). On SiC those of a C adatom over a second-layer C, which may not be the measured centre, were 2.01 eV too high (62%). On the hollow site, which was tried afterwards, its +1/0 level was 0.43 eV too low (13%), and its 0/−1 level 0.92 eV too high (28%). Against 46 measured levels of main-group defects in bulk crystals, placed in the middle of such stacks' channels, HSE06 gave a value for 43, and was 0.13 eV off on average (7% of the gap). That missed our marks, but beat predicting no change between like cases. Against 24 measured levels of transition metals placed likewise, HSE06 was 0.18 eV off on average (13% of the gap). That passed our check. Against 9 measured levels in insulators, which are less surely assigned, HSE06 gave a value for 7, and was 0.54 eV off on average (8% of the insulator's calculated gap), mostly too low. That missed our marks, but beat predicting no change between like cases. Against 36 measured valence offsets at insulators, HSE06 was 0.73 eV off on average (36% of their size), mostly too low. That missed our marks, but beat predicting no change between like cases. HSE06's isotropic hyperfine couplings were a median of 22% from 9 measured ones. That missed our marks, but beat predicting no change between like cases. This stack's HSE06 barrier for holes from amorphous Si₃N₄ into GaN, at its (0001) face, is 0.10 eV (23%) over the median of 4 laboratories' measurements, which span 1.6 eV. This stack's HSE06 barrier for holes from GaN into amorphous Si₃N₄, at its (000-1) face, is 0.51 eV (11% of the latter layer's calculated gap) under the median of 2 laboratories' measurements. At the nitride's K centre (a dangling bond on Si with three N behind it), HSE06 had the neutral's spin on that Si, as measured, at 6 of 6 sites, and the measured negative U at 2 of 6 sites (with no value at 1). The mean of its two levels was 1.22 eV too low (27% of the gap). This is no independent check. A 4×4 k-mesh moved r²SCAN's formation energies of seven defects by up to 0.03 eV (about 1%) in a stack on Si that is 12 Å wide, and a Si vacancy's by 0.18 eV (about 5%) in one of 11 Å. The search for forms had one round unless the method says two, and it can miss a lower one, above all in a glass. After one round, a harder search put some charge over 0.1 eV lower in r²SCAN in 18 of 70 random defects, by 0.55 eV on average (19% of those formation energies) and up to 1.3. After two, a third round did so in 8 of 50 others, by 0.47 eV on average (23% of those formation energies) and up to 1.0. A state with fewer than two unpaired electrons had our DFT code's light search for lower electronic states, and its standard one lowered none of 180 such states. In 139 defects, VASP's r²SCAN levels on the same structures differed by 0.02 eV on average (0.8% of the first layer's HSE06 gap).", "notes": ["None of the other charges that were tried gave HSE06 a deep level in that range. This cell can't show a shallow level.", "In HSE06 the valence band of amorphous Si₃N₄ reaches into the gap of GaN, to 0.26 eV, so a level or a Fermi level under that lies in that band."], "conventions": "Edges, levels and orbitals count from each functional's own valence edge of GaN, where that layer comes nearest to the defect. A formation energy has the Fermi level there, and exchanges atoms with Si and α-Ga. A solid element has its r²SCAN structure, a dense k-mesh, and no spin unless it's Cr, Mn, Fe, Co or Ni. A hybrid's energy for a metal is a doubtful zero, as the program often warned there of an unstable state, and its search lowered Co and Ni by 0.1 to 0.3 eV an atom. Atoms keep their numbers in the clean stack. The near atoms' places count from the defect's centre, with z across the layers. Each is at its periodic image nearest that, so a bond may cross the cell's edge. An IAO charge is an atom's charge in our DFT code's intrinsic atomic orbitals.", "the_site_in_the_clean_stack_in_HSE06": {"atoms": [{"atom": "Ga50", "bonds_angstrom": ["N 1.948", "N 1.954", "N 1.956", "N 1.967"], "bond_angles_degrees": [107.0, 107.7, 108.7, 110.9, 110.9, 111.5], "iao_charge": 0.86}]}, "band_edges_eV": {"HSE06": {"GaN": {"valence": 0.0, "conduction": 3.21}, "amorphous Si₃N₄": {"valence": 0.26, "conduction": 4.7}}, "HISS": {"GaN": {"valence": 0.0, "conduction": 4.06}, "amorphous Si₃N₄": {"valence": 0.2, "conduction": 5.47}}, "TASK": {"GaN": {"valence": 0.0, "conduction": 3.11}, "amorphous Si₃N₄": {"valence": 0.33, "conduction": 4.84}}, "r²SCAN": {"GaN": {"valence": 0.0, "conduction": 2.36}, "amorphous Si₃N₄": {"valence": 0.35, "conduction": 3.91}}, "G₀W₀ from HSE06, in the bulk crystal, on HSE06's scale, with no like correction to the defect's levels": {"known_error": "G₀W₀'s edges aren't shown to be better than the hybrids'. It has no vertex terms or vibrations, its gap of Si is 1.41 eV, or 26% over the 1.12 measured at room temperature, and a start from r²SCAN made seven crystals' gaps 6 to 15% narrower.", "GaN": {"valence": -0.8, "conduction": 3.11}}}, "lowest held charges as the Fermi level rises through the gap of GaN": {"HSE06": ["+1"], "HISS": ["+1"], "TASK": ["+1"], "r²SCAN": ["+1"]}, "charge_states": [{"charge": "+1", "formation_energy_eV": {"HSE06": -3.32, "HISS": -3.64, "r²SCAN": -2.73}, "in_HSE06": {"net_spin_moment_mu_B": 0, "atoms": [{"atom": "Si293", "bonds_angstrom": {"N33": 1.783, "N36": 1.786, "N38": 1.788, "N65": 1.791}, "bond_angles_degrees": [107.9, 108.1, 109.0, 110.3, 110.4, 111.1], "iao_charge": 1.44}], "new_bonds_angstrom": {"N33–Si293": 1.78, "N36–Si293": 1.79, "N38–Si293": 1.79, "N65–Si293": 1.79}, "largest_move_of_a_host_atom_angstrom": {"within 5 Å": 0.18, "beyond": 0.05}, "included_correction_for_periodic_images_eV": 0.12, "near_atoms_angstrom": {"Si293": [0.0, 0.0, 0.0], "N33": [-0.42, -1.65, -0.55], "N36": [-1.21, 1.17, -0.58], "N38": [1.63, 0.47, -0.56], "N65": [0.0, 0.0, 1.79], "Ga18": [-0.44, -1.71, -2.55], "Ga23": [1.72, 0.44, -2.59], "Ga21": [-1.23, 1.2, -2.65], "Ga48": [-3.06, 0.77, 0.03], "Ga53": [3.06, -0.79, 0.03], "N5": [0.04, -0.03, -3.16], "Ga56": [2.19, 2.28, 0.07], "Ga81": [-1.31, 1.29, 2.58], "Ga83": [1.77, 0.5, 2.58], "Ga51": [-0.88, 3.05, 0.04], "Ga78": [-0.45, -1.79, 2.58], "Ga49": [0.89, -3.05, 0.03]}}, "change of HSE06's formation energy in a cell of twice the area, eV": -0.01}], "to_add_to_HSE06's_formation_energies_eV": {"with Ga from GaN that is in equilibrium with the element N": -1.12, "with Si from amorphous Si₃N₄ that is in equilibrium with the element N": 2.1}, "charges_tried_and_not_held": {"HSE06": {"0": "an electron lay in the stack's own empty states, wholly or in part", "−1": "an electron lay in the stack's own empty states, wholly or in part"}, "r²SCAN": {"0": "an electron lay in the stack's own empty states, wholly or in part"}}, "agreement_of_the_functionals": {"formation_energies_of_one_sign": "1 of 1"}, "run_times": ["r²SCAN relaxation in our DFT code, 5 runs (292 atoms): 60 to 784 s each on 16 vCPUs (AMD EPYC, Intel Xeon).", "search of the defect's forms with the learned potential PET-MAD, 2 runs (292 atoms): 231 to 302 s each on 16 vCPUs (Intel Xeon).", "r²SCAN single point with a search for lower states in our DFT code, 2 runs (292 atoms): 124 to 184 s each on 16 vCPUs (AMD EPYC).", "r²SCAN rough single points on the proposed forms in our DFT code, 2 runs (292 atoms): 24 to 91 s each on 16 vCPUs (AMD EPYC).", "relaxations with a learned potential, and not DFT, 2 runs (292 atoms): 7 to 10 s each on one shared H100.", "HSE06 relaxation in our DFT code, 4 runs (292 atoms): 461 to 2,252 s each on 16 vCPUs (AMD EPYC, Intel Xeon).", "HSE06 single point with a search for lower states in our DFT code, 2 runs (292 atoms): 599 to 801 s each on 32 vCPUs (AMD EPYC).", "HSE06 relaxation in our DFT code (292 atoms): 745 s on 32 vCPUs (Intel Xeon).", "HISS single point with a search for lower states in our DFT code (292 atoms): 55 s on one H100.", "HISS single point with a search for lower states in our DFT code (292 atoms): 620 s on 32 vCPUs (AMD EPYC).", "TASK single point with a search for lower states in our DFT code (292 atoms): 13 s on one H100.", "TASK single point with a search for lower states in our DFT code (292 atoms): 135 s on 16 vCPUs (AMD EPYC).", "HSE06 relaxation in our DFT code, 2 runs (584 atoms): 39 to 44 s each on one H100."]}